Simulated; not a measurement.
{"formula": "Ga4GeSb2Se", "space_group": "I-42m", "property": "orbital make-up of the electronic states", "method": {"name": "r²SCAN+rVV10, with Löwdin's projections of the states", "program": "our DFT code", "known_error": "In our tests on 61 crystals, our DFT code and VASP agreed within 0.05 eV on a centre and 1 point on a share nine times in ten, but another choice of orbitals often changes a share by 10 to 60% of itself, and typically moves a centre by 0.1 eV, or by 0.3 for an early metal's d and 0.7 for a metal's p."}, "notes": ["Our DFT code projects the states on free atoms' orbitals, made orthogonal by Löwdin's method, and our own script averages over energy, so counts and shares are approximate.", "A shell's centre is the mean energy of the middle 80% of its filled states, over all its element's atoms, and its marks are the means around their 10% and 90% points. Its count includes its share of the bonds, so a formally empty shell has one too.", "Energies are from the valence-band top, and states are counted down to −17 eV. A shell may have gaps between its marks, so its centre is a mean and needn't be a level. Weight in a distant band can pull a mark far out, and the centre too.", "The shares of the highest filled and the lowest empty state are means over any states that are degenerate with them. Those within 0.3 eV can differ, since a flatter band nearby can outweigh that state.", "The rest of the states lies in shells that aren't named, such as most elements' outer s, or in no orbital, as between the atoms.", "These states are calculated without spin–orbit coupling, which would split Sb 5p and Se 4p, and could mix or swap the make-up of the band edges.", "The remaining notes are on the crystal's structure and ground state.", "The ground state's two gaps alone don't show whether spin–orbit coupling has inverted the bands.", "With spin–orbit coupling a gap in r²SCAN+rVV10 is usually too narrow, unless the bands are inverted, so it needn't be nearer the real one than the gap without."], "caution": "The crystal's structure or ground state is in some doubt; see the notes after the results.", "values": {"filled_shells": {"Ga 4s": {"electrons_per_atom": 1.1, "centre_eV": -6.78, "lower_mark_eV": -10.7, "upper_mark_eV": -3.1}, "Ga 4p": {"electrons_per_atom": 1.9, "centre_eV": null, "lower_mark_eV": null, "upper_mark_eV": -1.0}, "Ge 4s": {"electrons_per_atom": 1.2, "centre_eV": -8.66, "lower_mark_eV": -10.5, "upper_mark_eV": -4.6}, "Ge 4p": {"electrons_per_atom": 2.9, "centre_eV": -2.77, "lower_mark_eV": -6.8, "upper_mark_eV": -0.8}, "Sb 5s": {"electrons_per_atom": 1.4, "centre_eV": -9.54, "lower_mark_eV": -10.8, "upper_mark_eV": -5.0}, "Sb 5p": {"electrons_per_atom": 3.4, "centre_eV": -2.85, "lower_mark_eV": -6.6, "upper_mark_eV": -0.8}, "Se 4p": {"electrons_per_atom": 4.3, "centre_eV": -3.92, "lower_mark_eV": -6.5, "upper_mark_eV": -1.8}}, "shares_within_0.3_eV_of_the_valence_band_top_percent": {"Sb 5p": 43, "Ga 4p": 21, "Ge 4p": 18, "Se 4p": 14, "Ga 4s": 2, "the rest": 2}, "shares_within_0.3_eV_of_the_conduction_band_bottom_percent": {"Ga 4p": 32, "Ga 4s": 32, "Ge 4s": 8, "Sb 5p": 8, "Ge 4p": 5, "Se 4p": 2, "Sb 5s": 1, "the rest": 13}, "shares_of_the_highest_filled_state_percent": {"Sb 5p": 51, "Ga 4p": 16, "Se 4p": 15, "Ge 4p": 14, "Ga 4s": 2, "the rest": 2}, "shares_of_the_lowest_empty_state_percent": {"Ga 4s": 43, "Ga 4p": 23, "Ge 4s": 13, "Sb 5s": 6, "the rest": 14}}, "structure": {"cell": {"a": 5.921, "c": 11.854}, "sites": [["Ga", "8i", 0.2395, 0.2395, 0.1182], ["Ge", "2a", 0, 0, 0], ["Sb", "4d", 0, 0.5, 0.25], ["Se", "2b", 0, 0, 0.5]], "relaxed_in": "r²SCAN+rVV10", "starting_structure": "a calculated one from the Alexandria database"}, "ground_state": {"method": "r²SCAN+rVV10", "program": "our DFT code", "energy_above_hull_meV_per_atom": 27, "magnetic_order": "none"}, "notes_on_the_results": {"notes": ["Part of Ga 4p lies far down, among the s bands, which pull its lower mark down to −10.5 eV, and can pull its centre too, which comes out at −3.97 eV, so neither is given as a value.", "The remaining notes are on the crystal's structure and ground state.", "In r²SCAN+rVV10, a gap as narrow as this crystal's is often half the real one, or less."]}, "run_times": {"this_property": ["Our DFT code, r²SCAN+rVV10 single point with density of states (8 atoms, 6×6×6 k-mesh, 11×11×11 k-mesh for the density of states): 26 s on 16 vCPUs (AMD EPYC)."]}}